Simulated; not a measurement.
{"formula": "SrScMg2", "space_group": "P4/mmm", "property": "electric field gradients and quadrupole couplings", "method": {"name": "r²SCAN", "program": "dft", "known_error": "In our tests on 74 crystals, none a known magnet or with a U, 83 quadrupole couplings lay typically 10% from the measured ones, but small ones can be far off, and in four salts with nearly degenerate d orbitals Fe's Mössbauer splittings were mostly 1.6 to 3 times too large."}, "notes": ["The gradients are for atoms at rest. Vzz is the tensor's principal value of largest size. A coupling is the size of eQVzz/h, for the isotope's tabulated quadrupole moment Q (Stone, IAEA, INDC(NDS)-0833, 2021).", "The gradients are those of the magnetic state, whose order, uneven filling of the orbitals or slight distortion can give a site a gradient or an asymmetry that the structure's symmetry forbids. Where it makes a site's atoms differ, the largest is given. An NQR line leaves out the hyperfine field of that order, which would split it."], "caution": "Some of these results are doubtful; see the notes after them.", "values": {"sites": {"Sr": {"Vzz_1e21_V_per_m2": -4.21, "asymmetry": 0.0, "isotope": "87Sr", "quadrupole_coupling_size_MHz": 31.0, "highest_NQR_line_MHz": 5.17}, "Sc": {"Vzz_1e21_V_per_m2": 2.39, "asymmetry": 0.0, "Vzz_axis": "along c", "isotope": "45Sc", "quadrupole_coupling_size_MHz": 12.7, "highest_NQR_line_MHz": 2.73}, "Mg": {"Vzz_1e21_V_per_m2": -0.08, "asymmetry": 0.0, "isotope": "25Mg", "quadrupole_coupling_size_MHz": 0.378, "highest_NQR_line_MHz": 0.113}}}, "structure": {"cell": {"a": 3.823, "c": 8.03}, "sites": [["Sr", "1a", 0, 0, 0], ["Sc", "1b", 0, 0, 0.5], ["Mg", "2h", 0.5, 0.5, 0.2975]], "relaxed_in": "r²SCAN", "starting_structure": "a calculated one from the Alexandria database"}, "ground_state": {"method": "r²SCAN", "program": "dft", "energy_above_hull_meV_per_atom": 87, "magnetic_order": "ferromagnetic", "kind_of_order_is_decided_in_this_method": false}, "notes_on_the_results": {"notes": ["At Sr and Mg, a coarser mesh of k-points may change the gradient by up to a quarter, or by 0.04 × 10²¹ V/m² where it is small.", "The remaining notes are on the crystal's structure and ground state.", "The magnetic order is undecided, since the lowest states are too close to rank with confidence. DFT often gives a metal weak moments that the real one lacks, so this one's may not be real."]}, "run_times": {"this_property": ["r²SCAN single point with electric field gradients, 2 runs (4 atoms, spin-polarised): 36 s (3,150 k-points) and 1.7 min (8,712 k-points) on 16 vCPUs (Intel Xeon)."]}}